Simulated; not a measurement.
{"formula": "C2H4N8O6", "space_group": "P-1", "property": "Bader charges", "method": {"name": "r²SCAN+rVV10, with Bader's analysis of the density", "program": "our DFT code", "known_error": "In our tests on over 100 crystals, our DFT code's and VASP's mean charges of an element differed by 0.01 e in the median, and by about 0.3 e at most, in perchlorates, where our DFT code's match a calculation with all the electrons."}, "notes": ["Sites are numbered by element in the order of the structure's list, and are given only where an element's atoms differ by 0.05 e or more.", "A Bader charge is not an oxidation state: in a salt it's usually smaller, and in an alloy it also counts how the atoms share the space.", "Our own script averages the atoms' charges, and gives any maximum of the density on a bond between two like atoms of a non-metal or metalloid to those atoms.", "The remaining notes are on the crystal's structure and ground state.", "In a crystal of molecules, the gap in r²SCAN+rVV10 was typically 35 to 45% narrower than by G₀W₀ in our tests."], "structure": {"cell": {"a": 6.906, "b": 7.288, "c": 8.984, "alpha": 103.6, "beta": 92.27, "gamma": 109.36}, "sites": [["C", "2i", 0.0272, 0.0447, 0.2178], ["C", "2i", 0.1861, 0.2223, 0.3211], ["H", "2i", 0.2363, 0.7371, 0.0878], ["H", "2i", 0.2479, 0.544, 0.9475], ["H", "2i", 0.2558, 0.7655, 0.9109], ["H", "2i", 0.4612, 0.7545, 0.0153], ["O", "2i", 0.0551, 0.8025, 0.4992], ["O", "2i", 0.122, 0.4658, 0.2233], ["O", "2i", 0.208, 0.4779, 0.5442], ["O", "2i", 0.4078, 0.1857, 0.5077], ["O", "2i", 0.4358, 0.4642, 0.2239], ["O", "2i", 0.461, 0.1113, 0.2675], ["N", "2i", 0.032, 0.8581, 0.1917], ["N", "2i", 0.103, 0.3079, 0.4716], ["N", "2i", 0.1487, 0.9524, 0.8467], ["N", "2i", 0.1479, 0.2571, 0.8919], ["N", "2i", 0.2585, 0.4031, 0.2491], ["N", "2i", 0.2553, 0.1442, 0.9152], ["N", "2i", 0.3012, 0.6996, 0.9895], ["N", "2i", 0.3713, 0.1687, 0.3715]], "relaxed_in": "r²SCAN+rVV10", "starting_structure": "a measured one from the Crystallography Open Database"}, "values": {"mean_charges_e": {"C": 0.86, "H": 0.5, "O": -0.41, "N": -0.16}, "charges_of_unlike_sites_e": {"C1": 1.09, "C2": 0.62, "N1": -0.66, "N2": 0.55, "N3": -0.68, "N4": -0.16, "N5": 0.54, "N6": -0.16, "N7": -1.2, "N8": 0.54}, "mean_basin_volumes_Å3": {"C": 5.8, "H": 2.6, "O": 15.8, "N": 10.8}}, "ground_state": {"method": "r²SCAN+rVV10", "program": "our DFT code", "energy_above_hull_meV_per_atom": 665, "magnetic_order": "none"}, "run_times": {"this_property": ["Our DFT code, r²SCAN+rVV10 single point with Bader charges (40 atoms, 112 k-points): 31 s on 16 vCPUs (AMD EPYC)."]}}